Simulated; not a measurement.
{"formula": "CeZn", "space_group": "Pm-3m", "property": "altermagnetism and spin splitting", "method": {"name": "r²SCAN", "program": "dft", "known_error": "Its classing of a given order agreed with a second analysis for all 137 antiferromagnets in our tests, so it is as sure as the calculated order and structure."}, "notes": ["The remaining notes are on the crystal's structure and ground state.", "A real form can lie above another if it is made at high pressure or temperature. DFT can also misrank two forms, as r²SCAN puts rutile above anatase, and hcp Co above bcc.", "r²SCAN leaves the 4f electron of trivalent Ce at the Fermi level, which can make an insulator a metal. A partly filled 4f shell has several states in r²SCAN, and a calculation can end in one that is up to 0.1 eV per atom above the lowest.", "r²SCAN can give a metal moments that are too large, or that the real one lacks, and can choose the wrong order."], "caution": "The crystal's structure or ground state is in some doubt; see the notes after the results.", "values": {"is_altermagnet": false, "largest_spin_moment_within_a_sphere_μB": 1.08}, "measured": ["Measured: ordered moment 1.91 μB (single crystal, for Ce, 8 K, single-crystal neutron diffraction).", "Measured: ordered moment 1.91 μB (for Ce, at 8 K, by neutron diffraction, on a single crystal)."], "structure": {"cell": {"a": 3.679}, "sites": [["Ce", "1a", 0, 0, 0], ["Zn", "1b", 0.5, 0.5, 0.5]], "relaxed_in": "r²SCAN", "starting_structure": "a measured one from the Crystallography Open Database"}, "ground_state": {"method": "r²SCAN", "program": "dft", "energy_above_hull_meV_per_atom": 25, "magnetic_order": "antiferromagnetic"}, "notes_on_the_results": {"notes": ["In the calculated order, spins are opposed in 1/3 of the Ce–Ce pairs at 3.68 Å and in 2/3 at 5.20 Å. The real crystal's pattern can be another.", "It isn't an altermagnet, since a translation takes one spin's atoms to the other's, which makes the two spins' bands the same at every k-point. None of the orders that were searched is one.", "The remaining notes are on the crystal's structure and ground state.", "The crystal lies 25 meV per atom above another structure of this formula, one built by analogy in space group Pmma.", "In its magnetic order, a distortion strains the crystal by up to 2.8%, which is averaged out in the structure that is given."]}}